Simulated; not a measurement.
{"formula": "BeGeAsP", "space_group": "Cc", "property": "elastic stiffness", "method": {"name": "r²SCAN, from the stresses under strains of about 1% with the atoms relaxed, at 0 K", "program": "dft", "known_error": "In our tests of r²SCAN on semiconductors and insulators without moments, the bulk modulus was typically 6% from the measured one (167 crystals), and the shear modulus 4%, mostly too high (57)."}, "notes": ["The constants are the independent ones, in Voigt's notation, with x along a and y in the plane of a and b.", "The first three moduli are a polycrystal's, as Hill's means of Reuss's and Voigt's bounds, and they give the sound speeds and the Debye temperature. The hydrostatic bulk modulus is a single crystal's, in the limit of zero pressure. The minimum conductivity is Cahill's estimate of what vibrations alone would carry in the same solid fully disordered, at high temperature, and isn't the crystal's.", "An elastically stable crystal can still have unstable vibrations."], "structure": {"cell": {"a": 7.485, "b": 7.485, "c": 6.491, "beta": 125.17}, "sites": [["Be", "4a", 0, 0.1336, 0], ["Ge", "4a", 0.0134, 0.3802, 0.5], ["As", "4a", 0.1179, 0.1106, 0.7502], ["P", "4a", 0.1448, 0.3625, 0.2499]], "relaxed_in": "r²SCAN", "starting_structure": "a calculated one from the Open Quantum Materials Database"}, "values": {"bulk_modulus_GPa": 83.7, "shear_modulus_GPa": 64.5, "young_modulus_GPa": 154, "poisson_ratio": 0.19, "elastically_stable": true, "elastic_constants_GPa": {"C11": 178, "C12": 21.6, "C13": 51.0, "C22": 178, "C23": 50.9, "C33": 151, "C44": 77.7, "C55": 77.7, "C66": 47.8, "C15": 0.3, "C25": -0.3, "C35": -0.6, "C46": -0.7}, "density_g_per_cm3": 4.19, "hydrostatic_bulk_modulus_GPa": 83.7, "bulk_modulus_bounds_GPa": [83.7, 83.7], "shear_modulus_bounds_GPa": [62.8, 66.1], "universal_anisotropy_index": 0.27, "bulk_over_shear_modulus": 1.3, "young_moduli_along_x_y_z_GPa": [160, 160, 125], "linear_compressibilities_along_x_y_z_per_TPa": [4.01, 4.02, 3.92], "longitudinal_sound_speed_km_per_s": 6.36, "transverse_sound_speed_km_per_s": 3.92, "mean_sound_speed_km_per_s": 4.33, "debye_temperature_K": 486, "minimum_lattice_thermal_conductivity_W_per_m_K": 1.1}, "ground_state": {"method": "r²SCAN", "program": "dft", "energy_above_hull_meV_per_atom": 3, "magnetic_order": "none"}, "notes_on_the_results": {"notes": ["The remaining notes are on the crystal's structure and ground state.", "At its size, the gap in r²SCAN is typically 20 to 40% too narrow, by our tests, and can be under half the real one."]}, "run_times": {"this_property": ["r²SCAN relaxation in a fixed cell for the elastic constants, 8 runs (8 atoms, 392 k-points): from 28 s (3 steps) to 2.9 min (4 steps) on 4 vCPUs, summing to 13 min."]}}